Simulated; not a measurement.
{"formula": "K3WF8", "space_group": "Cmc2_1", "property": "orbital make-up of the electronic states", "method": {"name": "r²SCAN+U (U = 3 eV on W), with Löwdin's projections of the states", "program": "our DFT code", "known_error": "In our tests on eleven compounds of Cr to Ni, VASP's U, which acts on other orbitals than our DFT code's, gave the d states 1 to 9 points more of the valence edge, in one made the lowest empty state another band's, and moved the d states' centre up by up to 0.4 eV and the anion's p down by up to 0.6 in the five where those were compared, while another choice of orbitals often changes a share by 10 to 60% of itself."}, "notes": ["Our DFT code projects the states on free atoms' orbitals, made orthogonal by Löwdin's method, and our own script averages over energy, so counts and shares are approximate.", "A shell's centre is the mean energy of the middle 80% of its filled states, over all its element's atoms, and its marks are the means around their 10% and 90% points. Its count includes its share of the bonds, so a formally empty shell has one too.", "What a shell has below the lowest energy that is counted, as in the 2s bands of N, O and F, is left out, so its count can be short.", "Energies are from the valence-band top, and states are counted down to −12 eV, or −17 for K 3p. A shell may have gaps between its marks, so its centre is a mean and needn't be a level. Weight in a distant band can pull a mark far out, and the centre too.", "The U lowers the filled states of the shell that it acts on and raises the empty ones, so these figures depend on its size.", "The shares of the highest filled and the lowest empty state are means over any states that are degenerate with them. Those within 0.3 eV can differ, since a flatter band nearby can outweigh that state.", "The rest of the states lies in shells that aren't named, such as most elements' outer s, or in no orbital, as between the atoms. Most metals' empty p shells aren't projected on, so their neighbours' counts and shares take in part of that weight.", "These states are calculated without spin–orbit coupling, which would split W 5d.", "The remaining notes are on the crystal's structure and ground state.", "The gap in r²SCAN+U may be too narrow, but a U on Mo or W can also open a gap in a crystal that is really a metal.", "The magnetic orders were compared without spin–orbit coupling, which is strong on W, and can change which is lowest.", "r²SCAN+U can choose the wrong magnetic order, or give one to a crystal that really has none.", "A U can give moments to a compound with one d electron that really has none, as it does the metal SrVO₃, and VO₂, whose ions really pair.", "With a U, an order of the d orbitals can distort a crystal far more than it really does."], "caution": "The crystal's structure or ground state is in some doubt; see the notes after the results.", "structure": {"cell": {"a": 8.268, "b": 14.215, "c": 6.233}, "sites": [["K", "4a", 0, 0.1548, 0], ["K", "8b", 0.2285, 0.0769, 0.497], ["W", "4a", 0, 0.3356, 0.5053], ["F", "4a", 0, 0.0002, 0.2399], ["F", "4a", 0, 0.2014, 0.4254], ["F", "4a", 0, 0.3383, 0.1923], ["F", "4a", 0, 0.4423, 0.7031], ["F", "8b", 0.1515, 0.2807, 0.7097], ["F", "8b", 0.2011, 0.3981, 0.4204]], "relaxed_in": "r²SCAN+U (U = 3 eV on W)", "starting_structure": "a guess, made by putting other elements into another crystal's structure, and relaxing or resizing it with learned potentials"}, "values": {"filled_shells": {"K 3p": {"electrons_per_atom": 6.0, "centre_eV": -11.74, "lower_mark_eV": -11.9, "upper_mark_eV": -11.6}, "W 5d": {"electrons_per_atom": 2.9, "centre_eV": -5.67, "lower_mark_eV": -7.1, "upper_mark_eV": 0.0}, "F 2p": {"electrons_per_atom": 5.6, "centre_eV": -4.43, "lower_mark_eV": -6.7, "upper_mark_eV": -2.0}}, "shares_within_0.3_eV_of_the_valence_band_top_percent": {"W 5d": 59, "F 2p": 37, "the rest": 3}, "shares_within_0.3_eV_of_the_conduction_band_bottom_percent": {"W 5d": 73, "F 2p": 23, "the rest": 5}, "shares_of_the_highest_filled_state_percent": {"W 5d": 58, "F 2p": 39, "the rest": 3}, "shares_of_the_lowest_empty_state_percent": {"W 5d": 73, "F 2p": 22, "the rest": 5}, "other_spins_edge_below_the_valence_band_top_eV": 1.07, "other_spins_edge_above_the_conduction_band_bottom_eV": 0.59, "top_and_bottom_have_opposite_spins": false}, "ground_state": {"method": "r²SCAN+U", "program": "our DFT code", "energy_above_hull_meV_per_atom": 0, "magnetic_order": "ferromagnetic", "kind_of_order_is_decided_in_this_method": false}, "notes_on_the_results": {"notes": ["The highest energy at which K 3p holds most of the states is −11.56 eV, and the next band begins 4.25 eV above that.", "The remaining notes are on the crystal's structure and ground state.", "The crystal's relaxation began in space group P6_3mc with 24 atoms in the primitive cell, and didn't keep that symmetry.", "The magnetic order is undecided, since the lowest states are too close to rank with confidence.", "The electrons with a U may settle in several states, and this is the lowest that a search found in this cell."]}, "run_times": {"this_property": ["Our DFT code, r²SCAN+U single point with density of states (24 atoms, 4×4×4 k-mesh, 576-point k-mesh for the density of states, spin-polarised): 4.2 min on 16 vCPUs (Intel Xeon)."]}}